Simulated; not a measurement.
{"material": "amorphous Si₈₉B₁₁ oxynitride with 62% N", "nominal_atomic_percent": {"B": 4.43, "N": 37.05, "O": 22.71, "Si": 35.82}, "how_its_cells_were_made": "The learned potential PET-MAD-S 1.6 cooled 6 melts of about 98 atoms (starting temperature 4000 to 4300 K) at 110 to 120 K/ps, with its pressure corrected to DFT's, to 45% of their starting temperature, and then to 300 K in a few ps. VASP, in r²SCAN+rVV10 without spin, then relaxed each glass's atoms and volume at 0 K. Springs kept the hot anions from pairing. So fast a quench leaves more disorder than a real glass has, and the composition may really crystallise or unmix.", "caution": "Some of these results are doubtful; see the notes after them.", "cells": 6, "density": {"method": "The volume that VASP's r²SCAN+rVV10 gave after the learned potential's quench.", "known_error": "It was 4% from the measured density (root mean square) in 45 oxide glasses and dense films.", "g_per_cm3": 2.82}, "thermal_conductivity": {"method": "Calculated by the harmonic theory of Allen and Feldman, in r²SCAN+rVV10 without spin, by our plane-wave PAW DFT code. That relaxed each cell's atoms again at its volume, to 0.003 eV/Å, and found its force constants by perturbation theory, at 500 eV and Γ. They were interpolated to 4×4×4 wavevectors, with the long-ranged forces of the Born charges. A mode's diffusivity sums its couplings to the others by the heat flux, and we gave that sum's delta function a Gaussian's standard deviation of 1.8 to 1.9 meV, which is four spacings of the lower half of the modes. The modes have Bose–Einstein statistics, and the structure is frozen at every temperature. Anharmonicity, the long free paths of sound waves, any electrons' heat and a film's interfaces are left out.", "known_error": "It usually reads low, and it failed its check on films. For about 55 bulk oxide glasses at room temperature, it gave a median 0.8 of the measured value, and 0.65 to 1.1 for eight in ten. About a quarter of those were measured as diffusivities, which we multiplied by our own heat capacities. For 19 oxide and nitride films the median was 0.8 too, but that range was 0.5 to 1.6, and it predicted the changes between one laboratory's films no better than assuming none. In–Zn and In–Ga–Zn oxides read 0.45 to 0.75, and no oxide of Hf or Zr could be checked. Other temperatures are nearly unchecked, and the cold values can be much lower still, as Si₃N₄'s was at 100 K.", "numerical_tests": "In tests on three to fourteen oxide cells each, other k-points, a higher cutoff or HSE06 moved the value at 300 K by under 2%. Twice the atoms moved Al₂O₃'s by 2%, and SiO₂'s by −1 ± 8%. VASP's force constants, with our own sum, agreed within 3% in two cells.", "cautions": ["Some of these results are doubtful; see the notes after them."], "at_300_k_w_per_m_k": 1.22, "its_standard_error_over_the_cells": 0.03, "by_cell_at_300_k_w_per_m_k": {"1": 1.16, "2": 1.18, "3": 1.27, "4": 1.13, "5": 1.22, "6": 1.35}, "thermal_diffusivity_at_300_k_mm2_per_s": 0.609, "by_temperature_w_per_m_k": {"100 K": 0.458, "150 K": 0.728, "200 K": 0.938, "250 K": 1.1, "300 K": 1.22, "400 K": 1.38, "500 K": 1.48, "600 K": 1.55}, "notes_on_the_results": {"cautions": ["In cells 1, 3, 4, 5 and 6, halving or doubling the Gaussian changes the value at 100 K by 10 to 13%."]}}, "minimum_thermal_conductivity": {"method": "Cahill and Pohl's formula, for comparison, with the speeds of sound from Voigt's averages of VASP's r²SCAN+rVV10 elastic constants. For those a learned potential proposed how the ions follow a strain.", "known_error": "For about 75 oxides and nitrides, the value at 300 K was a median 1.0 times the measured one, and 0.7 to 1.6 for eight in ten. Such cells' Young's moduli average about a fifth under the measured ones, so the speeds are probably a tenth low.", "longitudinal_and_transverse_speeds_km_per_s": [8.94, 5.18], "at_300_k_w_per_m_k": 1.5, "at_high_temperature_w_per_m_k": 2.1}, "thermodynamics": {"method": "Our harmonic sums over the same r²SCAN+rVV10 modes of our DFT code, at constant volume.", "known_error": "They weren't checked against measurements. They leave out anharmonicity, expansion, the glass transition and the configurational entropy.", "heat_capacity_j_per_g_k": {"100 K": 0.184, "150 K": 0.337, "200 K": 0.478, "250 K": 0.603, "300 K": 0.709, "400 K": 0.872, "500 K": 0.982, "600 K": 1.06}, "vibrational_entropy_at_300_k_j_per_k_and_mole_of_atoms": 10.6, "zero_point_energy_mev_per_atom": 112.0}, "vibrations": {"method": "Our sums over the same harmonic r²SCAN+rVV10 modes and Allen–Feldman diffusivities of our DFT code, with the cells pooled. A participation ratio is 1 where all atoms share a mode's energy equally.", "known_error": "They weren't checked against measurements. In four cells of various glasses, VASP's wavenumbers agreed within about 5 cm⁻¹ (root mean square). So small a cell describes the lowest band poorly, and overstates a localised mode's participation ratio.", "columns": ["per cent of the modes", "their mean diffusivity in mm²/s", "per cent of the conductivity at 300 K", "their mean participation ratio at Γ", "per cent of the infrared intensity at Γ, by the Born charges of every cell"], "by_wavenumber_per_cm": {"0 to 100": [1.4, 1.899, 7.9, 0.33, 0.0], "100 to 200": [8.3, 0.892, 21.0, 0.44, 0.3], "200 to 300": [11.2, 0.747, 22.2, 0.47, 0.9], "300 to 400": [13.0, 0.642, 19.8, 0.48, 2.9], "400 to 500": [11.5, 0.516, 12.3, 0.47, 6.2], "500 to 600": [7.8, 0.454, 6.2, 0.43, 5.0], "600 to 700": [8.3, 0.377, 4.5, 0.35, 5.9], "700 to 800": [8.4, 0.245, 2.3, 0.31, 10.2], "800 to 900": [7.8, 0.205, 1.4, 0.24, 20.4], "900 to 1000": [7.7, 0.224, 1.1, 0.22, 19.5], "1000 to 1100": [6.4, 0.243, 0.8, 0.17, 12.5], "1100 to 1200": [4.6, 0.239, 0.4, 0.13, 7.0], "1200 to 1300": [1.9, 0.123, 0.1, 0.06, 3.6], "1300 to 1400": [1.0, 0.155, 0.0, 0.05, 3.9], "1400 to 1500": [0.5, 0.074, 0.0, 0.03, 0.9], "1500 to 1600": [0.1, 0.014, 0.0, 0.02, 0.1], "1700 to 1800": [0.1, 0.056, 0.0, 0.02, 0.4]}}, "dielectric_response": {"method": "Perturbation theory in r²SCAN+rVV10 by our DFT code, on a shifted 2×2×2 mesh, with the ions' part from the harmonic modes at Γ. One soft mode can dominate that part in a cell, so these are medians over every cell.", "known_error": "These weren't themselves checked against measurements. In 356 oxide cells both constants were a median 2% above those of a method in VASP, whose static constant erred by about 25% against measured oxides. That one was 1.6 to 1.8 times too high for five of nine films with much La or Zr, and only 0.4 to 0.6 of the four highest measured constants, those of Nb₂O₅, SrTa₂O₆, LaLuO₃ and a bismuth borate.", "electronic_dielectric_constant": 3.35, "static_dielectric_constant": 6.59, "mean_born_charges_e": {"B": 2.06, "N": -2.23, "O": -1.92, "Si": 3.27}}, "notes_on_the_results": {"caution": ["In these cells, as last relaxed in r²SCAN+rVV10 by our DFT code, boron has only two neighbours within 2 Å at 1 of 26 sites. The learned potential's fast quench often leaves such atoms, which a real glass needn't have. In r²SCAN+rVV10, cells with them typically have a harmonic mode at 1,800 to 2,100 cm⁻¹, which cells without them lack."]}, "run_times": ["r²SCAN+rVV10 relaxation, perturbation theory with a field and Allen–Feldman sums in our DFT code, 6 runs (97 to 102 atoms): 298 to 393 s each on 16 vCPUs (AMD EPYC)."]}